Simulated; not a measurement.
{"formula": "NbTe2", "space_group": "P-6m2", "property": "a calculation that gave no result", "of": {"calculation": "magnetocrystalline anisotropy", "settings": {"functional": "r2SCAN", "self-consistent": false}}, "method": {"name": "magnetocrystalline anisotropy, for the crystal as relaxed in r²SCAN+rVV10", "program": "dft"}, "notes": ["The remaining notes are on the crystal's structure and ground state.", "r²SCAN+rVV10 can give a metal moments that are too large, or that the real one lacks, and can choose the wrong order."], "caution": "The crystal's structure or ground state is in some doubt; see the notes after the results.", "structure": {"cell": {"a": 3.709, "c": 27.707}, "sites": [["Nb", "1a", 0, 0, 0], ["Nb", "1d", "1/3", "2/3", 0.5], ["Nb", "2g", 0, 0, 0.249], ["Te", "2g", 0, 0, 0.4343], ["Te", "2h", "1/3", "2/3", 0.0656], ["Te", "2i", "2/3", "1/3", 0.1838], ["Te", "2i", "2/3", "1/3", 0.315]], "relaxed_in": "r²SCAN+rVV10", "starting_structure": "a calculated one from the Open Quantum Materials Database"}, "ground_state": {"method": "r²SCAN+rVV10", "program": "dft", "energy_above_hull_meV_per_atom": 0, "magnetic_order": "ferrimagnetic", "kind_of_order_is_decided_in_this_method": false}, "notes_on_the_results": {"notes": ["The anisotropy is not settled, since the spins' response to spin–orbit coupling could not be solved.", "The remaining notes are on the crystal's structure and ground state.", "The magnetic order is undecided, since the lowest states are too close to rank with confidence.", "Spin–orbit coupling takes the ground state's density of states at the Fermi level from 0.43 to 0.51 per eV per atom."]}, "run_times": {"this_calculation": ["r²SCAN single point with force-theorem magnetic anisotropy, stopped by an error (12 atoms, 200 k-points, spin-polarised): 77 s on 16 vCPUs (AMD EPYC)."]}}